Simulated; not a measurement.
{"formula": "RuVCl6", "space_group": "P31m", "property": "Mössbauer parameters", "of": {"nucleus": "99Ru"}, "method": {"name": "r²SCAN+rVV10", "program": "dft", "known_error": "In our tests its isomer shifts missed 11 measured ones by 0.06 mm/s on average, of a range of 1.9."}, "notes": ["The hyperfine field rests on the calculated magnetic order, leaves out its orbital and dipolar parts, which can be as large, and isn't given as a value. In our tests on two oxides, with parallel spins, it was 0.9 and 2.9 times the measured one.", "The isomer shift is against Ru metal, from the density at the nucleus by a straight line that is fitted to the measured shifts of 11 sites. Four of those are complex ions, which we calculated in salts of our own choice. We haven't compared this nucleus's calculated couplings with measured ones.", "The gradients are those of the magnetic state, whose order, uneven filling of the orbitals or slight distortion can give a site a gradient or an asymmetry that the structure's symmetry forbids.", "The gradient at Ru depends on how its open d shell is filled, which spin–orbit coupling, left out here, can change. In our tests on four salts of Fe with nearly degenerate d orbitals, the splittings were mostly 1.6 to 3 times too large.", "The remaining notes are on the crystal's structure and ground state.", "r²SCAN+U+rVV10 can choose the wrong magnetic order, or give one to a crystal that really has none."], "caution": "The crystal's structure or ground state is in some doubt; see the notes after the results.", "structure": {"cell": {"a": 6.096, "c": 5.779}, "sites": [["Ru", "1a", 0, 0, 0], ["V", "1a", 0, 0, 0.4863], ["Cl", "3c", 0.3056, 0, 0.7496], ["Cl", "3c", 0.6883, 0, 0.2403]], "relaxed_in": "r²SCAN+U+rVV10 (U = 1 eV on V)", "starting_structure": "a guess, made by putting other elements into another crystal's structure, and relaxing or resizing it with learned potentials"}, "values": {"sites": {"Ru": {"isomer_shift_mm_per_s": -0.58, "quadrupole_coupling_mm_per_s": 0.9, "Vzz_1e21_V_per_m2": 11.6, "asymmetry": 0.43, "Vzz_axis": "at 47° to its shortest bond (to Cl)", "contact_hyperfine_field_T": null}}}, "ground_state": {"method": "r²SCAN+U+rVV10", "program": "dft", "energy_above_hull_meV_per_atom": 13, "magnetic_order": "ferrimagnetic", "kind_of_order_is_decided_in_this_method": false}, "notes_on_the_results": {"notes": ["The parameters are for atoms at rest. Velocities are for the γ ray of 89.4 keV. They are calculated without the U, on the structure and in the magnetic order that r²SCAN+U+rVV10 gave. The coupling is eQVzz, for the excited level's tabulated quadrupole moment Q of +231 mb (Stone, IAEA, INDC(NDS)-0833, 2021).", "At Ru the calculation gives a contact hyperfine field of +14.8 T, counted as positive along the crystal's net spin moment.", "By Löwdin's projections, Ru's d orbitals hold 6.83 electrons, and dxy + dx²−y² − (dxz + dyz)/2 − dz² is +0.35, with z along the axis of Vzz. These counts move charge from anions to cations, so they compare only between sites with like neighbours, and to about 0.03 electron. A positive imbalance makes Vzz more positive, but uneven p orbitals, which aren't counted, often outweigh it.", "The remaining notes are on the crystal's structure and ground state.", "The magnetic order is undecided, since the lowest states are too close to rank with confidence.", "The gap depends on the order: in r²SCAN+U+rVV10 and on the same k-points, another state, with opposed spins and no net moment, has a gap that is 0.19 eV wider.", "In its magnetic order, a distortion strains the crystal by up to 0.4% and shifts atoms by up to 0.03 Å, which is averaged out in the structure that is given.", "The electrons with a U may settle in several states, and this is the lowest that a search found in this cell.", "The crystal has moments on Ru, which has no U, and in our tests on such compounds so narrow a gap in r²SCAN+U+rVV10 was typically a seventh of HSE06's.", "The ground state leaves out spin–orbit coupling, which is strong on Ru, and can change or remove the moments, and with them the order and any gap."]}, "run_times": {"this_property": ["r²SCAN+rVV10 single point (8 atoms, 60 k-points, spin-polarised): 98 s on 4 vCPUs (Intel Xeon).", "r²SCAN+rVV10 single point, 2 runs (8 atoms, 480 k-points, spin-polarised): 34 to 43 s each on 16 vCPUs.", "r²SCAN+rVV10 single point with electric field gradients, 2 runs (8 atoms, spin-polarised): 97 s (1,024 k-points) and 4.4 min (2,160 k-points) on 16 vCPUs (Intel Xeon).", "Together these used 2.1 vCPU-hours."]}}